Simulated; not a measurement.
{"formula": "YPd14Sn", "space_group": "P4/mmm", "property": "electric field gradients and quadrupole couplings", "method": {"name": "r²SCAN", "program": "dft", "known_error": "In our tests on 74 crystals, 83 quadrupole couplings of various elements lay typically 10% from the measured ones, and within 25% four times in five, though small ones can be far off."}, "notes": ["Spin–orbit coupling is left out, which can move the gradients at and beside Sn. In our tests it moved some heavy elements' by next to nothing, and Bi's in Bi₂Se₃ by over half."], "caution": "Some of these results are doubtful; see the notes after them.", "structure": {"cell": {"a": 5.644, "c": 7.904}, "sites": [["Y", "1a", 0, 0, 0], ["Pd", "1b", 0, 0, 0.5], ["Pd", "1d", 0.5, 0.5, 0.5], ["Pd", "2e", 0, 0.5, 0.5], ["Pd", "2f", 0, 0.5, 0], ["Pd", "8r", 0.2523, 0.2523, 0.2548], ["Sn", "1c", 0.5, 0.5, 0]], "relaxed_in": "r²SCAN", "starting_structure": "a calculated one from the Alexandria database"}, "values": {"sites": null}, "ground_state": {"method": "r²SCAN", "program": "dft", "energy_above_hull_meV_per_atom": 25, "magnetic_order": "none"}, "notes_on_the_results": {"notes": ["The gradients are for atoms at rest. Vzz is the tensor's principal value of largest size, in 10²¹ V/m², and η its asymmetry. C_Q is the size of eQVzz/h, for ¹⁰⁵Pd, which has spin 5/2 and Q = +660 mb (Stone, IAEA, INDC(NDS)-0833, 2021). A site's number counts its element's sites in the structure's order. None is given as a value, since a gradient at Pd didn't settle.", "At Pd1, Vzz = −2.65 along c and η = 0, so ¹⁰⁵Pd has C_Q = 42.3 MHz and its highest NQR line at 12.7 MHz. A coarser mesh of k-points changes it by 7%.", "At Pd2, Vzz = −4.73 along c and η = 0, so ¹⁰⁵Pd has C_Q = 75.4 MHz and its highest NQR line at 22.6 MHz. A coarser mesh of k-points changes it by 7%.", "The gradient at Pd3 didn't settle, since its Vzz of about −0.21 changes by 0.15 on a coarser mesh of k-points.", "At Pd4, Vzz = +8.27 at right angles to c (towards a neighbouring Y) and η = 0.89, so ¹⁰⁵Pd has C_Q = 132 MHz and its highest NQR line at 35.5 MHz.", "At Pd5, Vzz = −3.03 at right angles to c and η = 0.77, so ¹⁰⁵Pd has C_Q = 48.4 MHz and its highest NQR line at 13.3 MHz.", "By Löwdin's projections, Pd2's d orbitals hold 9.37 electrons, and dxy + dx²−y² − (dxz + dyz)/2 − dz² is −0.10, with z along the axis of Vzz; Pd4's d orbitals hold 9.36 electrons, and dxy + dx²−y² − (dxz + dyz)/2 − dz² is 0.00, with z along the axis of Vzz; Pd5's d orbitals hold 9.35 electrons, and dxy + dx²−y² − (dxz + dyz)/2 − dz² is 0.00, with z along the axis of Vzz. These counts move charge from anions to cations, so they compare only between sites with like neighbours, and to about 0.03 electron. A positive imbalance makes Vzz more positive, but uneven p orbitals, which aren't counted, often outweigh it.", "Vzz at other sites: Y −1.33, Sn −1.58.", "At another element's site that isn't called unsure, a coarser mesh of k-points may change the gradient by up to a quarter, or by 0.04 × 10²¹ V/m² where it is small."]}, "run_times": {"this_property": ["r²SCAN single point with electric field gradients (16 atoms, 720 k-points): 38 s on 16 vCPUs (Intel Xeon).", "r²SCAN single point with electric field gradients (16 atoms, 392 k-points): 41 s on 4 vCPUs (Intel Xeon).", "r²SCAN single point (16 atoms, 864 k-points): 19 s on 16 vCPUs (AMD EPYC).", "Together these used 18 vCPU-minutes."]}}